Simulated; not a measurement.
{"material": "amorphous Zr₇₅Mo₂₅", "nominal_atomic_percent": {"Mo": 25.0, "Zr": 75.0}, "how_its_cells_were_made": "The learned potential PET-MAD-S 1.6 cooled 6 melts of about 100 atoms (starting temperature 1800 to 2000 K) at 14 to 16 K/ps, with its pressure corrected to DFT's, to 45% of their starting temperature, and then to 300 K in a few ps. VASP, in r²SCAN at one k-point, without spin, then relaxed each glass's atoms and volume at 0 K. So fast a quench leaves more disorder than a real glass has, and the composition may really crystallise or unmix.", "cell": "Number 4 of 6. One cell's values scatter about the glass's.", "atoms_in_the_cell": {"Mo": 25, "Zr": 75}, "structure": {"method": "A learned potential's quench, relaxed in r²SCAN by VASP.", "cubic_cell_side_angstrom": 12.884, "positions_angstrom": {"Mo": [[0.04, 6.64, 1.07], [9.75, 9.72, 10.4], [6.85, 1.08, 5.26], [0.97, 12.84, 8.81], [5.2, 7.38, 3.95], [9.92, 5.23, 6.2], [4.65, 0.9, 7.27], [9.07, 9.95, 12.83], [6.63, 6.64, 8.75], [6.29, 12.66, 3.2], [2.99, 5.48, 0.11], [9.33, 11.96, 8.59], [3.24, 11.86, 3.37], [4.57, 5.15, 4.49], [3.28, 2.31, 12.01], [9.74, 7.71, 5.64], [4.4, 10.77, 11.54], [12.69, 4.65, 5.8], [8.09, 6.7, 0.43], [12.43, 0.26, 12.21], [2.36, 8.08, 8.02], [8.19, 3.91, 4.92], [2.88, 4.32, 10.73], [11.04, 0.38, 4.38], [7.23, 8.52, 1.66]], "Zr": [[2.09, 6.67, 5.49], [2.28, 0.02, 6.33], [5.08, 9.91, 2.75], [5.53, 3.27, 9.54], [4.75, 8.52, 6.46], [1.01, 4.61, 3.16], [8.63, 5.09, 11.12], [6.26, 2.97, 3.03], [4.84, 8.63, 9.52], [10.18, 8.42, 2.19], [10.72, 1.29, 9.34], [2.62, 9.64, 4.77], [11.39, 11.57, 1.98], [10.93, 5.2, 1.26], [9.44, 7.02, 8.77], [2.84, 2.01, 8.87], [8.46, 3.77, 1.18], [3.51, 3.55, 2.06], [9.91, 12.58, 12.08], [7.58, 9.06, 4.6], [8.52, 6.16, 3.42], [8.06, 2.0, 10.67], [11.12, 9.91, 4.71], [5.31, 11.5, 5.62], [5.24, 0.56, 10.91], [7.01, 6.37, 6.15], [7.45, 0.92, 0.73], [0.89, 10.19, 7.4], [11.42, 1.72, 1.64], [11.9, 6.67, 3.96], [9.65, 2.02, 6.43], [12.76, 2.32, 7.15], [7.12, 0.57, 8.06], [2.78, 7.07, 2.42], [5.56, 5.9, 11.14], [1.51, 8.11, 12.62], [3.98, 1.38, 4.26], [0.64, 1.89, 4.19], [7.43, 9.48, 7.84], [5.76, 3.29, 6.36], [10.54, 7.49, 12.0], [8.93, 1.36, 3.31], [4.36, 0.41, 1.1], [12.16, 10.13, 12.57], [0.57, 11.8, 4.18], [10.88, 3.61, 3.93], [0.44, 2.54, 10.34], [5.7, 5.83, 1.69], [2.58, 6.82, 10.32], [8.5, 11.12, 2.5], [12.17, 7.29, 6.92], [4.03, 11.47, 8.6], [12.03, 11.38, 9.88], [6.39, 11.05, 0.29], [12.59, 8.15, 9.74], [7.29, 11.37, 10.4], [0.86, 3.46, 0.39], [8.69, 11.9, 5.62], [4.18, 5.7, 7.85], [2.18, 12.81, 11.42], [1.1, 5.1, 8.27], [10.71, 2.89, 11.91], [2.37, 10.69, 0.98], [8.09, 4.15, 8.24], [7.45, 8.35, 11.05], [11.67, 12.43, 6.86], [12.73, 5.44, 11.26], [2.57, 3.58, 5.96], [2.01, 10.04, 10.38], [4.61, 8.27, 12.84], [10.46, 9.65, 7.74], [5.69, 3.32, 12.65], [11.02, 4.38, 8.88], [0.35, 9.12, 2.63], [1.4, 0.59, 1.52]]}}, "density": {"method": "The volume that VASP's r²SCAN gave after the learned potential's quench.", "known_error": "Against 31 measured amorphous metals it was 3% high on average, and its root-mean-square error in a change was 9%.", "g_per_cm3": 7.17}, "resistivity": {"method": "Calculated by the Kubo–Greenwood formula, in r²SCAN without spin, by our plane-wave PAW DFT code, at 500 eV on a shifted 3×3×3 mesh. The formula's delta function is broadened to a half-width of 0.1 eV at 1/e of its height. The conductivity is averaged over the axes. The structure is VASP's relaxed one, with no thermal motion, so the temperature enters only by the Fermi function. Spin–orbit coupling, localisation beyond the cell, and a real sample's impurities, voids and surfaces are left out.", "known_error": "It narrowly missed our bar on 93 measured amorphous metals with under 40% of Mn, Fe and Co. It was about 10% low on average, and the root-mean-square error of the logarithm was 26% (32% among films), against 53% for one constant. By a split made afterwards, the 71 that are based on transition metals give 21% against 28%, with 83% of clearly different pairs in the right order, where our bar is 85%. All ten that measure over 300 µΩ cm came out at 0.4 to 0.7 of that. Only one of the 93 held nitrogen, and none was a boride or phosphide of an early transition metal.", "at_300_k_microohm_cm": 138.0, "at_other_broadenings_microohm_cm": {"0.05 eV": 141.0, "0.2 eV": 132.0, "0.4 eV": 129.0}, "notes_on_the_results": {"cautions": ["Among the checked alloys that were calculated at 100 to 200 µΩ cm, one constant did as well as this method (22%), so a small difference from another such alloy may not be real."]}}, "density_of_states": {"method": "Our sums over the same levels, in r²SCAN without spin, by our plane-wave PAW DFT code, each broadened by exp(−x²/s²) with s = 0.15 eV, and counting both spins.", "known_error": "It wasn't checked against measurements. A measured Sommerfeld coefficient is larger than the bare one, by the electrons' coupling to vibrations and spins.", "at_the_fermi_level_per_ev_and_atom": 1.1}, "run_times": ["r²SCAN ground state and Kubo–Greenwood sums in our DFT code (100 atoms): 468 s on 16 vCPUs (AMD EPYC)."]}